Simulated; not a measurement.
{"formula": "Zr6PtAl2", "space_group": "P-62m", "property": "electric field gradients and quadrupole couplings", "method": {"name": "r²SCAN", "program": "dft", "known_error": "These runs use's own PAW data, which differ from the ground state's."}, "notes": ["The gradients are for atoms at rest. Vzz is the tensor's principal value of largest size. A coupling is the size of eQVzz/h, for the isotope's tabulated quadrupole moment Q (Stone, IAEA, INDC(NDS)-0833, 2021). A site's number counts its element's sites in the structure's order.", "Spin–orbit coupling is left out, which can move the gradients at and beside Pt. In our tests it moved some heavy elements' by next to nothing, and Bi's in Bi₂Se₃ by over half.", "We haven't compared a gradient at Pt with measurement, so the known error doesn't cover it."], "caution": "Some of these results are doubtful; see the notes after them.", "values": {"sites": {"Zr1": {"Vzz_1e21_V_per_m2": -8.16, "asymmetry": 0.17, "isotope": "91Zr", "quadrupole_coupling_size_MHz": 34.7, "highest_NQR_line_MHz": 10.4}, "Zr2": {"Vzz_1e21_V_per_m2": 1.98, "asymmetry": 0.33, "isotope": "91Zr", "quadrupole_coupling_size_MHz": 8.45, "highest_NQR_line_MHz": 2.48}, "Pt": {"Vzz_1e21_V_per_m2": 49.9, "asymmetry": 0.0, "Vzz_axis": "along c"}, "Al": {"Vzz_1e21_V_per_m2": 3.36, "asymmetry": 0.0, "isotope": "27Al", "quadrupole_coupling_size_MHz": 11.9, "highest_NQR_line_MHz": 3.58}}}, "structure": {"cell": {"a": 8.007, "c": 3.403}, "sites": [["Zr", "3f", 0.4019, 0, 0], ["Zr", "3g", 0.7354, 0, 0.5], ["Pt", "1a", 0, 0, 0], ["Al", "2d", "1/3", "2/3", 0.5]], "relaxed_in": "r²SCAN", "starting_structure": "a calculated one from the Open Quantum Materials Database"}, "ground_state": {"method": "r²SCAN", "program": "dft", "energy_above_hull_meV_per_atom": 8, "magnetic_order": "none"}, "notes_on_the_results": {"notes": ["By Löwdin's projections in the DFT code, Pt's d orbitals hold 8.81 electrons, and dxy + dx²−y² − (dxz + dyz)/2 − dz² is −0.03, with z along the axis of Vzz. These counts move charge from anions to cations, so they compare only between sites with like neighbours, and to about 0.03 electron. A positive imbalance makes Vzz more positive, but uneven p orbitals, which aren't counted, often outweigh it.", "The gradient at Pt is what is left of large parts that cancel.", "At Zr1, Zr2 and Al, a coarser mesh of k-points may change the gradient by up to a quarter, or by 0.04 × 10²¹ V/m² where it is small."]}, "run_times": {"this_property": ["r²SCAN single point with electric field gradients (9 atoms, 2,400 k-points): 85 s on 4 vCPUs (Intel Xeon).", "r²SCAN single point with electric field gradients on a coarser k-mesh as a check (9 atoms, 1,216 k-points): 34 s on 4 vCPUs (Intel Xeon).", "r²SCAN single point (9 atoms, 735 k-points): 32 s on 4 vCPUs (AMD EPYC).", "Together these used 10 vCPU-minutes."]}}